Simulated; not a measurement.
{"material": "amorphous Co₆₉B₃₁", "nominal_atomic_percent": {"B": 31.0, "Co": 69.0}, "how_its_cells_were_made": "The learned potential PET-OMat-S 1.0 cooled 4 melts of about 100 atoms (starting temperature 2500 to 2700 K) at 68 to 73 K/ps, with its pressure corrected to DFT's, to 45% of their starting temperature, and then to 300 K in a few ps. VASP, in r²SCAN at one k-point, with collinear spin from a ferromagnetic start, then relaxed each glass's atoms and volume at 0 K. So fast a quench leaves more disorder than a real glass has, and the composition may really crystallise or unmix.", "cell": "Number 3 of 4. One cell's values scatter about the glass's.", "atoms_in_the_cell": {"B": 31, "Co": 69}, "structure": {"method": "A learned potential's quench, relaxed in r²SCAN by VASP.", "cubic_cell_side_angstrom": 9.687, "positions_angstrom": {"B": [[5.85, 1.64, 8.62], [8.82, 3.74, 3.46], [3.05, 3.12, 6.09], [3.09, 3.17, 2.27], [6.24, 5.05, 0.86], [4.59, 5.56, 8.02], [7.63, 6.61, 1.1], [6.93, 8.1, 1.66], [7.55, 8.68, 7.54], [4.81, 0.52, 0.06], [1.64, 0.36, 9.0], [0.04, 5.83, 8.73], [4.94, 8.56, 9.25], [2.76, 8.98, 4.19], [8.79, 9.08, 3.91], [0.53, 5.65, 5.62], [7.57, 3.22, 4.66], [5.92, 8.16, 3.38], [5.13, 0.21, 6.12], [4.38, 7.29, 0.83], [8.06, 1.25, 1.26], [2.4, 3.69, 9.47], [4.71, 6.56, 6.54], [7.11, 3.49, 0.97], [1.03, 9.6, 0.93], [1.98, 6.21, 2.97], [2.29, 7.84, 7.35], [3.27, 9.27, 2.49], [9.45, 7.57, 4.77], [5.58, 1.68, 2.99], [3.73, 6.24, 4.92]], "Co": [[8.92, 9.31, 6.16], [4.81, 2.25, 7.0], [6.76, 9.07, 5.1], [6.19, 1.65, 0.92], [3.79, 7.46, 3.32], [2.73, 6.02, 6.68], [7.7, 5.0, 2.36], [6.5, 5.64, 7.18], [6.96, 0.88, 7.11], [2.21, 1.12, 3.35], [5.77, 6.66, 4.79], [6.12, 1.81, 4.95], [8.84, 8.64, 1.15], [3.98, 1.39, 1.89], [9.42, 3.71, 5.33], [3.27, 0.96, 5.67], [9.56, 1.35, 0.04], [1.33, 2.1, 5.47], [9.62, 0.89, 2.53], [1.86, 2.1, 0.95], [7.08, 3.34, 6.64], [4.57, 4.56, 5.78], [3.81, 0.1, 7.93], [1.06, 3.1, 3.26], [7.8, 5.34, 4.86], [3.92, 2.73, 4.1], [1.73, 7.11, 4.74], [6.0, 6.67, 9.33], [1.15, 7.89, 9.22], [7.98, 4.96, 9.49], [8.3, 7.21, 8.71], [2.08, 2.03, 7.93], [7.19, 0.1, 2.82], [4.68, 0.1, 3.93], [3.67, 8.24, 5.86], [1.38, 8.38, 2.52], [5.19, 3.58, 1.89], [1.3, 4.09, 6.99], [0.37, 3.68, 9.04], [0.16, 5.54, 3.55], [5.7, 6.46, 2.17], [5.94, 4.24, 3.98], [1.77, 4.57, 1.57], [2.53, 6.81, 1.17], [1.93, 5.59, 8.91], [7.88, 7.36, 3.37], [3.48, 4.02, 7.87], [8.78, 5.06, 7.16], [9.33, 2.0, 7.19], [8.6, 1.43, 4.74], [4.04, 5.14, 0.39], [9.23, 9.38, 8.39], [7.37, 2.53, 2.8], [5.78, 3.9, 8.86], [3.0, 9.16, 0.53], [7.83, 7.22, 6.12], [0.45, 7.14, 6.98], [0.9, 9.45, 4.67], [3.66, 7.26, 8.6], [7.76, 2.55, 8.9], [6.85, 9.3, 9.38], [5.69, 8.23, 7.28], [3.73, 5.07, 3.07], [4.02, 2.33, 9.41], [2.17, 4.57, 4.76], [1.48, 9.59, 6.98], [0.04, 6.26, 1.16], [9.22, 3.34, 1.46], [5.16, 8.93, 1.64]]}}, "density": {"method": "The volume that VASP's r²SCAN gave after the learned potential's quench.", "known_error": "Against 31 measured amorphous metals it was 3% high on average, and its root-mean-square error in a change was 9%.", "g_per_cm3": 8.04}}